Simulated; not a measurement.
{"property": "core-level binding energies and their shifts (XPS)", "surface": "α-cristobalite SiO₂(101) with 4.9 single silanols per nm²", "species": "What this step leaves on the surface.", "step": "Co-reactant's ligand exchange, on α-cristobalite SiO₂(101) with 4.9 single silanols per nm²: first HfCp(NMe₂)₃ binds at O–H and loses NMe₂ as HNMe₂; and in this step H₂O replaces the grafted group's Cp with OH, releasing CpH", "equation": "O–Hf(C₅H₅)(NMe₂)₂* + H₂O → O–Hf(NMe₂)₂(OH)* + CpH", "notation": "A star marks what is bound to the surface. The atoms before a grafted atom count the surface's hydrogens that its ligands have taken, and it may be bonded to more. Cp is cyclopentadienyl and NMe₂ is dimethylamido.", "molecules": ["HfCp(NMe₂)₃, (cyclopentadienyl)tris(dimethylamido)hafnium", "H₂O, water", "CpH, cyclopentadiene"], "structure_from": "r²SCAN+rVV10 in our DFT code relaxed it, after a search with a learned potential. In that functional the step's energy is +0.14 eV, where a negative one is downhill. That doesn't show that the step occurs, and the product may have lower forms.", "series": ["Core levels after a step on α-cristobalite SiO₂(101) with 4.9 single silanols per nm²: first M(C₅H₅)(NMe₂)₃ binds at O–H and loses NMe₂ as HNMe₂; and in this step H₂O replaces the grafted group's Cp with OH, releasing CpH, changing the central atom M", "Core levels after a step on α-cristobalite SiO₂(101) with 4.9 single silanols per nm²: first HfCp(NMe₂)₃ binds at O–H and loses NMe₂ as HNMe₂; and in this step H₂O replaces the grafted group's L with OH, releasing HL, changing which ligand L reacts", "Core levels after a step on α-cristobalite SiO₂(101) with 4.9 single silanols per nm²: first HfCp(NMe₂)₃ binds at O–H and loses NMe₂ as HNMe₂; and in this step HY replaces the grafted group's Cp with Y, releasing CpH, changing the molecule HY"], "slab": "The slab was cut from the bulk crystal, with two sheets of tetrahedra. Its lowest layers are held at the bulk's places, and their cut bonds are capped with H. Its top was annealed with the learned potential PET-MAD-S 1.6, and r²SCAN+rVV10 then chose among several forms. Here its cell has 65 O, 32 Si, 28 H, Hf, 4 C and 2 N in all, on 1.63 nm², which makes 0.61 of the added species per nm².", "definition": "A binding energy is the energy that takes one electron out of that atom's core shell, with the other electrons relaxed and the nuclei held, as in the main line of an X-ray photoelectron spectrum (XPS). It counts from the clean face's vacuum level, with the substrate's own lines held where they are on the clean face, as spectra are aligned in practice. A measured spectrum counts from the sample's Fermi level, and so lies several eV lower, so it's the distances between the lines here, the substrate's included, that compare with one. A shift is this line less the other, so that a positive one is a higher binding energy. Its initial-state part is the change in the depth of the shell's Kohn–Sham level without a hole, and its final-state part is the rest, which is negative where the hole is better screened. Satellites, multiplets and vibrations are left out.", "method": "Plane-wave PAW DFT in VASP 6.6.1, in r²SCAN, HSE06 and PBEsol, all on that one structure, with a cutoff of 450 eV, real-space projectors, Gaussian smearing of 0.05 eV, the Γ point, and the Coulomb kernel cut off across the vacuum. The PAW files are O, Si_GW, H, Hf_sv_GW, C and N_GW. Each energy is the difference of two self-consistent total energies, with and without the hole (ΔSCF). The hole is spherical and has no spin, and the rest of the core is frozen. The runs have no spin. The electron leaves the slab. Our own classical correction turns the thin slab, with a hole in every cell, into a thick solid with one hole. It treats the hole as a charge in a layered dielectric (after Komsa and Pasquarello, Phys. Rev. Lett. 110, 095505, 2013), whose permittivity is the slab's own answer to a field in r²SCAN. With a hole the bands' fillings are held, with few or no empty bands, so VASP's warnings of too few bands and of their order are expected. The energy is minimised until a step gains under 3 meV, or for at most 16 steps (twice, if those still gain over 30), in PBEsol from the ground state's orbitals, and then in each other functional from the last one's. That aims at the state which grows out of the ground state, though where the hole pulls an empty level down, electrons can drift into it. Charges are Bader's, from critic2, and count the hole's own. They're only a rough guide to a shift, since a hole makes its atom's basin swell, and the border between two atoms of one element moves easily. So a species' gain of Bader electrons overstates what the hole draws from the slab, most of all where its atom is bonded to the surface. A bond here is a distance within about 0.4 Å of the sum of two covalent radii.", "scale": "The calculation gives only differences, so each functional is made to match one measured line of each element, which no shift depends on: Hf 4f7/2 at 14.2 eV from the Fermi level in hafnium (as given by the X-Ray Data Booklet), with HSE06 made to match r²SCAN on HfCl4 gas instead; O 1s at 539.9 eV in H2O gas (as given by Ozaki et al., 2016); N 1s at 405.52 eV in NH3 gas (as given by Jana and Herbert, 2023); C 1s at 290.84 eV in CH4 gas (as given by Wang and Chong, 2025); Si 2p3/2 at 107.1 eV in SiH4 gas (our estimate from the 107.3 eV that Ozaki et al., 2016 give for Si 2p, which we take for the doublet's centre). ", "known_errors": "Our lab check was on OH, water and small molecules on oxides, half of them on TiO₂. r²SCAN missed 14 measured shifts between two lines of one element in one sample by 0.30 eV on average, or 11% of their mean size (HSE06 by 0.31 eV and PBEsol by 0.29 eV), and by 1.1 at most, and had the right sign in 14 of the 14 of 0.2 eV or more. It missed 4 distances between lines of unlike elements by 0.34 eV on average, or 0.16% (HSE06 by 0.26 eV and PBEsol by 0.53 eV), and by 0.5 at most. That met our own marks. It had no case like this one, with such a species on this sort of substrate, so these values' errors may be larger. A transition metal's own line in a compound is less sure: r²SCAN missed 6 measured shifts of Ti, Cr, Fe and Co between gases by 0.45 eV on average, or 18% (HSE06 by 0.30 eV). The scale of Hf is set in a metallic crystal, and carries over to other materials less well. On such scales r²SCAN's binding energies of gases were off from measurements by -0.1 to +0.1 eV for Sn, -1.2 to -0.3 eV for Ti, -1.1 to -0.3 eV for Cr, +0.3 to +0.4 eV for Fe and +0.2 to +0.9 eV for Co (at most 0.3%), and no other element was tested. A distance between such a line and another element's has that error too, and shifts between like compounds should be surer. On the molecules by which we chose the PAW files, r²SCAN's shifts differed on average from those of all-electron PySCF, whose whole core relaxes, by 0.04 eV for Hf (2%; 3 molecules; 0.25 eV in the final-state part alone), 0.03 eV for O (2%; 8 molecules; 0.05 eV in the final-state part alone), 0.04 eV for N (1%; 8 molecules; 0.02 eV in the final-state part alone), 0.05 eV for C (1%; 10 molecules; 0.03 eV in the final-state part alone) and 0.18 eV for Si (7%; 6 molecules; 0.11 eV in the final-state part alone). In tests on a few insulators and semiconductors, a line moved by 0.03 eV on average and 0.16 at most with the holes twice as far apart, at the same coverage (21 holes, in PBEsol); by 0.03 eV on average and 0.10 at most with a thicker slab (9 holes, in PBEsol); by 0.01 eV on average and 0.08 at most with a finer k-mesh (15 holes, in PBEsol); by 0.03 eV on average and 0.13 at most with a cutoff of 600 eV and exact projectors (9 holes, in r²SCAN). Between our thin slabs of one compound, the distance of the substrate's own lines from each other varies by up to about 0.4 eV (0.7 in SrTiO₃). No shift of a surface species from a free molecule was checked against measurements, and such a one also has the error of the face's vacuum level. The lines are for this coverage, and include the field of the species in the other cells. In three PBEsol tests outside metals, a quarter of the coverage moved a line by 0.14 to 0.37 eV, or 14 to 27% of the species' change to the vacuum level. A line also depends on its structure: bonds 0.02 Å shorter moved one molecule's Hf 4f by 0.22 eV.", "substrate": {"about": "Its own lines are of a hole on one atom near the clean slab's middle, which is only 4 Å under its outermost atoms, moved by their initial-state shifts to the mean of that element's atoms there.", "binding_energy_eV": {"Si 2p3/2": {"r²SCAN": 108.64, "HSE06": 108.69, "PBEsol": 108.4}, "O 1s": {"r²SCAN": 537.97, "HSE06": 537.95, "PBEsol": 537.94}}, "electronic_permittivity_in_the_slab's_middle_in_r²SCAN": 2.2, "change_of_the_vacuum_level_from_the_clean_face's_in_r²SCAN_eV": -0.62}, "lines": [{"line": "Hf 4f7/2", "atom": "Hf1", "which_is": "Hf in C4H13HfN2O, bonded to 2 N and O, and to 2 O of the surface", "atoms_like_it_with_itself": 1, "bond_lengths_ang": {"N": [2.01, 2.1], "O": [2.05], "surface O": [1.95, 2.39]}, "height_over_the_clean_face's_outermost_heavy_atom_ang": 1.2, "binding_energy_eV": {"r²SCAN": 21.82, "HSE06": 21.83, "PBEsol": 21.5}, "shifts": [{"from": "free HfCp(NMe2)3's Hf bonded to 3 N and 5 C", "eV": {"r²SCAN": 1.38, "HSE06": 1.44, "PBEsol": 1.33}, "initial-state_part_in_r²SCAN_eV": 1.51, "final-state_part_in_r²SCAN_eV": -0.13}], "in_r²SCAN": {"bader_charge_without_and_with_the_hole_e": [2.49, 2.56], "species'_gain_of_bader_electrons_with_the_hole": 0.26, "correction_for_the_hole's_images_already_included_eV": 2.24}}, {"line": "O 1s", "atom": "O2", "which_is": "O in C4H13HfN2O, bonded to H and Hf", "atoms_like_it_with_itself": 1, "bond_lengths_ang": {"H": [0.96], "Hf": [2.05]}, "hydrogen_bonds": ["accepted from O, 1.85 Å from the H"], "height_over_the_clean_face's_outermost_heavy_atom_ang": 1.5, "binding_energy_eV": {"r²SCAN": 537.49, "HSE06": 537.47, "PBEsol": 537.53}, "shifts": [{"from": "the substrate's own line", "eV": {"r²SCAN": -0.48, "HSE06": -0.48, "PBEsol": -0.41}, "initial-state_part_in_r²SCAN_eV": -0.36, "final-state_part_in_r²SCAN_eV": -0.12}, {"from": "free H2O's O bonded to 2 H", "eV": {"r²SCAN": -2.41, "HSE06": -2.43, "PBEsol": -2.37}, "initial-state_part_in_r²SCAN_eV": 0.23, "final-state_part_in_r²SCAN_eV": -2.64}], "in_r²SCAN": {"bader_charge_without_and_with_the_hole_e": [-1.3, null], "species'_gain_of_bader_electrons_with_the_hole": 0.15, "correction_for_the_hole's_images_already_included_eV": 2.23}}, {"line": "N 1s", "atom": "N3", "which_is": "N in C4H13HfN2O, bonded to 2 C and Hf", "atoms_like_it_with_itself": 2, "bond_lengths_ang": {"C": [1.45, 1.45], "Hf": [2.01]}, "height_over_the_clean_face's_outermost_heavy_atom_ang": 2.5, "binding_energy_eV": {"r²SCAN": 403.57, "HSE06": 403.61, "PBEsol": 403.77}, "shifts": [{"from": "free HfCp(NMe2)3's N bonded to 2 C and Hf (the mean of 3 such atoms, at 402.88 eV in r²SCAN, which lie from 402.71 to 402.98)", "eV": {"r²SCAN": 0.69, "HSE06": 0.74, "PBEsol": 0.69}, "initial-state_part_in_r²SCAN_eV": 1.04, "final-state_part_in_r²SCAN_eV": -0.35}], "in_r²SCAN": {"bader_charge_without_and_with_the_hole_e": [-1.28, -1.19], "species'_gain_of_bader_electrons_with_the_hole": 0.13, "correction_for_the_hole's_images_already_included_eV": 2.31}}, {"line": "C 1s", "atom": "C4", "which_is": "C in C4H13HfN2O, bonded to 3 H and N", "atoms_like_it_with_itself": 3, "bond_lengths_ang": {"H": [1.09, 1.1, 1.1], "N": [1.47]}, "height_over_the_clean_face's_outermost_heavy_atom_ang": 2.9, "binding_energy_eV": {"r²SCAN": 290.99, "HSE06": 291.01, "PBEsol": 290.96}, "shifts": [{"from": "free HfCp(NMe2)3's C bonded to 3 H and N", "eV": {"r²SCAN": 0.24, "HSE06": 0.25, "PBEsol": 0.23}, "initial-state_part_in_r²SCAN_eV": 0.67, "final-state_part_in_r²SCAN_eV": -0.43}], "in_r²SCAN": {"bader_charge_without_and_with_the_hole_e": [0.33, -0.77], "species'_gain_of_bader_electrons_with_the_hole": 0.1, "range_of_the_like_atoms'_initial-state_shifts_from_this_one_eV": [-0.07, 0.04], "correction_for_the_hole's_images_already_included_eV": 2.33}}, {"line": "C 1s", "atom": "C5", "which_is": "C in C4H13HfN2O, bonded to 3 H and N", "atoms_like_it_with_itself": 1, "bond_lengths_ang": {"H": [1.1, 1.1, 1.1], "N": [1.45]}, "height_over_the_clean_face's_outermost_heavy_atom_ang": 3.9, "binding_energy_eV": {"r²SCAN": 291.53, "HSE06": 291.54, "PBEsol": 291.51}, "shifts": [{"from": "free HfCp(NMe2)3's C bonded to 3 H and N", "eV": {"r²SCAN": 0.78, "HSE06": 0.78, "PBEsol": 0.78}, "initial-state_part_in_r²SCAN_eV": 1.15, "final-state_part_in_r²SCAN_eV": -0.37}], "in_r²SCAN": {"bader_charge_without_and_with_the_hole_e": [0.41, -0.75], "species'_gain_of_bader_electrons_with_the_hole": 0.11, "correction_for_the_hole's_images_already_included_eV": 2.4}}, {"line": "O 1s", "atom": "O6", "which_is": "surface O bonded to H and Si, and to Hf of the species", "atoms_like_it_with_itself": 1, "bond_lengths_ang": {"H": [0.97], "Si": [1.66], "species Hf": [2.39]}, "height_over_the_clean_face's_outermost_heavy_atom_ang": 0.0, "binding_energy_eV": {"r²SCAN": 539.34, "HSE06": 539.35, "PBEsol": 539.24}, "shifts": [{"from": "the substrate's own line", "eV": {"r²SCAN": 1.37, "HSE06": 1.4, "PBEsol": 1.3}, "initial-state_part_in_r²SCAN_eV": 1.18, "final-state_part_in_r²SCAN_eV": 0.19}], "in_r²SCAN": {"bader_charge_without_and_with_the_hole_e": [-1.46, -0.91], "correction_for_the_hole's_images_already_included_eV": 2.1}}, {"line": "O 1s", "atom": "O7", "which_is": "surface O bonded to Si, and to Hf of the species", "atoms_like_it_with_itself": 1, "bond_lengths_ang": {"Si": [1.61], "species Hf": [1.95]}, "height_over_the_clean_face's_outermost_heavy_atom_ang": -0.4, "binding_energy_eV": {"r²SCAN": 536.94, "HSE06": 536.92, "PBEsol": 536.97}, "shifts": [{"from": "the substrate's own line", "eV": {"r²SCAN": -1.04, "HSE06": -1.03, "PBEsol": -0.97}, "initial-state_part_in_r²SCAN_eV": -0.39, "final-state_part_in_r²SCAN_eV": -0.65}], "in_r²SCAN": {"bader_charge_without_and_with_the_hole_e": [-1.46, -0.83], "correction_for_the_hole's_images_already_included_eV": 2.1}}], "agreement_of_the_functionals": {"shifts_whose_sign_they_agree_on": 8, "shifts_whose_sign_they_disagree_on": 0, "their_mean_span": "0.06 eV, or 6% of the shifts' mean size"}, "clean_face's_top_atoms'_binding_energies_in_r²SCAN_eV": ["O bonded to H and Si, 0.3 Å deep: 538.52", "O bonded to 2 Si, 1.3 Å deep: 538.13", "O bonded to 2 Si, 1.9 Å deep: 538.04", "O bonded to 2 Si, 2.9 Å deep: 537.98"], "structure": {"about": "In Å, with z along the outward normal. The atoms with lines are numbered, and the rest of the species and the slab's nearest atoms follow.", "cell_ang": [[12.857, 0.0, 0.0], [-2.052, 12.692, 0.0], [0.0, 0.0, 23.0]], "atoms": ["Hf1 0.00 0.00 0.00", "O2 1.34 -1.53 0.29", "N3 -1.35 -0.65 1.33", "C4 -0.72 2.51 1.70", "C5 -0.90 -0.79 2.70", "O6 2.06 0.36 -1.17", "O7 -1.12 -0.09 -1.59", "N 0.13 2.00 0.61", "C 1.24 2.94 0.44", "H -1.61 1.88 1.82", "H -0.18 2.53 2.65", "H -1.05 3.53 1.49", "H 1.82 3.04 1.37", "H 1.93 2.61 -0.34", "H 0.88 3.94 0.17", "C -2.73 -1.06 1.16", "H -0.95 -1.83 3.04", "H 0.14 -0.45 2.81", "H -1.51 -0.19 3.39", "H -3.05 -0.93 0.13", "H -3.40 -0.47 1.80", "H -2.87 -2.12 1.44", "H 1.16 -2.18 0.97", "H 2.60 -0.35 -0.80", "Si -1.38 -0.73 -3.04", "Si 2.42 0.99 -2.66", "H 2.02 -2.72 -0.96", "H -1.00 2.81 -0.68", "O 1.08 1.81 -2.99", "O -0.85 0.34 -4.15", "O -0.53 -2.11 -3.15", "O 3.70 1.96 -2.53", "O 2.65 -0.20 -3.71", "O -2.92 -1.12 -3.32", "O -1.65 3.40 -1.14", "O 2.56 -3.38 -1.43", "O -0.05 5.07 -2.52", "Si -0.10 1.77 -4.10", "Si -1.33 4.08 -2.57", "O -5.41 -1.22 -2.51"]}, "run_times": ["the ground state of a slab in VASP, in PBEsol and then r²SCAN and then HSE06, with its answer to a field (132 atoms): 2,284 s on 16 vCPUs (AMD EPYC).", "a core hole of a slab in VASP, in PBEsol and then r²SCAN and then HSE06, 7 runs (132 atoms): 755 to 1,375 s each on 16 vCPUs (AMD EPYC, Intel Xeon)."]}